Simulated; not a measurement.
{"formula": "NaHgBr3", "space_group": "P-1", "property": "band gap", "method": {"name": "HSE06, without phonons or spin–orbit coupling, but for the values that name the coupling", "program": "dft", "known_error": "In our tests on 150 semiconductors to which it gave 1 to 4 eV, HSE06 missed the measured gap by 0.3 eV on average, and was up to about 1 eV too narrow in ionic ones."}, "notes": ["HSE06's band edges were sought on its k-mesh, at points where the ground state's bands lie at or near their edges, and where its own levels pointed to a narrower gap. So a place that symmetry doesn't fix is usually taken from those bands, and is only rough.", "The change that spin–orbit coupling makes to the gap is from HSE06 made self-consistent with it.", "Coordinates of k are in the reciprocal axes of the conventional cell."], "caution": "The crystal's structure or ground state is in some doubt; see the notes after the results.", "values": {"band_gap_eV": 3.15, "gap_type": "indirect", "valence_top_at": "near k = (0.06, −0.22, 0)", "conduction_bottom_at": "Γ", "least_direct_gap_eV": 3.29, "least_direct_gap_at": "near k = (0, 0.06, 0)", "band_gap_with_spin_orbit_eV": 3.11, "least_direct_gap_with_spin_orbit_eV": 3.24}, "structure": {"cell": {"a": 6.816, "b": 7.246, "c": 8.026, "alpha": 120.15, "beta": 96.75, "gamma": 110.46}, "sites": [["Na", "2i", 0.1592, 0.3033, 0.3526], ["Hg", "2i", 0.3805, 0.7339, 0.1898], ["Br", "2i", 0.0887, 0.8186, 0.0575], ["Br", "2i", 0.2396, 0.8112, 0.5539], ["Br", "2i", 0.4554, 0.5179, 0.769]], "relaxed_in": "r²SCAN+rVV10", "starting_structure": "a calculated one from the Alexandria database"}, "ground_state": {"method": "r²SCAN+rVV10", "program": "dft", "energy_above_hull_meV_per_atom": 36, "band_gap_eV": 2.47, "band_gap_with_spin_orbit_eV": 2.44, "magnetic_order": "none"}, "notes_on_the_results": {"notes": ["At their nearest, the two edges' k-points lie 0.23 Å⁻¹ apart.", "The remaining notes are on the crystal's structure and ground state.", "The crystal's relaxation moved far from the starting structure.", "The crystal's strongest bonds, judged by their lengths, formed layers before its relaxation, and now form a three-dimensional network."]}, "run_times": {"this_property": ["HSE06 single point with band energies, 2 runs (10 atoms): 13 s (12 k-points, bands at 2 k-points) and 20 s (36 k-points, bands at 8 k-points) on 16 vCPUs (Intel Xeon).", "HSE06+SOC single point with band energies (10 atoms, 12 k-points, bands at 2 k-points): 76 s on 16 vCPUs (Intel Xeon).", "Together these used 29 vCPU-minutes."]}}